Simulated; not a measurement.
{"formula": "SrAuSi3", "space_group": "I4mm", "property": "relaxed structure and ground state", "method": {"name": "optB88-vdW", "program": "VASP 6.6.1", "in_general": "The crystal is relaxed with density functional theory in VASP, a plane-wave PAW code, using optB88-vdW, a nonlocal van der Waals functional, with spin. DFT starts from a learned potential's guess (PET-MAD or PET-OMat) where that lies near the starting structure, and from the starting structure too where the guess goes far. A few collinear magnetic orders are tried wherever a moment survives, and the relaxation keeps the starting symmetry unless such an order lowers it. All this is at 0 K, for perfectly ordered crystals, without zero-point energy, spin–orbit coupling or a Hubbard U. VASP gives the energies, forces and stresses, and our own optimiser moves the atoms and the cell, with the stress corrected for the finite cutoff."}, "values": {"volume_Å3_per_atom": 19.87, "density_g_per_cm3": 6.17, "formation_energy_eV_per_atom": -0.352, "band_gap_eV": 0.0, "magnetic_order": "none"}, "structure": {"cell": {"a": 4.479, "c": 9.902}, "sites": [["Sr", "2a", 0, 0, 0], ["Au", "2a", 0, 0, 0.3672], ["Si", "2a", 0, 0, 0.6229], ["Si", "4b", 0, 0.5, 0.2438]], "relaxed_in": "optB88-vdW", "starting_structure": "a calculated one from the Materials Project", "before_relaxation": {"space_group": "I4mm", "cell": {"a": 4.428, "c": 9.91}, "sites": [["Sr", "2a", 0, 0, 0], ["Au", "2a", 0, 0, 0.3658], ["Si", "2a", 0, 0, 0.6205], ["Si", "4b", 0, 0.5, 0.2432]]}}, "notes_on_the_results": {"notes": ["Relaxed SrAuSi₃: space group I4mm, 5 atoms in the primitive cell, 19.87 Å³ per atom, 6.17 g/cm³", "Neighbours: Sr has 12 Si (4 at 3.29, 4 at 3.38 and 4 at 3.39 Å) and 4 Au at 3.43 Å [1 more Si at 3.73 Å]. Au has 5 Si (1 at 2.53 and 4 at 2.55 Å) and 4 Sr at 3.43 Å. Si1 has 1 Au at 2.53 Å, 4 Si at 2.54 Å and 4 Sr at 3.39 Å [1 more Sr at 3.73 Å]. Si2 has 2 Si at 2.54 Å, 2 Au at 2.55 Å and 4 Sr (2 at 3.29 and 2 at 3.38 Å) [4 more Si at 3.17 Å].", "Formation energy: −0.352 eV per atom, from fcc Sr (space group Fm-3m), fcc Au (space group Fm-3m) and Si (space group Fd-3m).", "Magnetism: no moments survive from a start with parallel spins.", "Band gap (optB88-vdW): none, so it is a metal. The density of states at the Fermi level, averaged over about 0.1 eV, is 0.26 per eV per atom."]}, "run_times": {"this_calculation": ["VASP, optB88-vdW single point, 2 runs (5 atoms): 42 s (512 k-points) and 43 s (75 k-points, spin-polarised, light settings) on 16 vCPUs.", "The learned potential PET-OMat, finite-difference Hessian to precondition DFT's relaxation, 2 runs (5 atoms): 11 to 12 s each on 4 vCPUs (AMD EPYC).", "VASP, optB88-vdW relaxation, 2 runs (5 atoms): 69 s (200 k-points, 3 steps) and 92 s (512 k-points, 4 steps) on 16 vCPUs.", "VASP, optB88-vdW single point with band energies (5 atoms, 432 k-points, bands at 114 k-points): 52 s on 16 vCPUs (Intel Xeon).", "Together these used 81 vCPU-minutes."]}}